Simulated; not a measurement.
{"formula": "SrCuH3", "space_group": "Cmc2_1", "property": "relaxed structure and formation energy", "method": {"name": "r²SCAN", "program": "dft", "known_error": "On compounds other than oxides and halides in our tests, it missed measured formation enthalpies by 0.06 eV per atom and volumes by 1.6% on average. Its competing phases and elements may have used any of our builds. Put on one zero, their energies agreed within 0.13 meV per atom in nine of ten, but about one magnetic run in fifty ended in another state."}, "notes": ["A learned potential took the relaxation's first steps, and DFT finished it. No distortion of lower symmetry was looked for, except any that an order of spins or orbitals brings, so the crystal may be unstable against one.", "The hull is built from a list of measured and predicted phases of these elements, in the same method. Most of those were relaxed by a learned potential and then loosely by DFT, which in a few left the potential's cell as it was.", "In our tests the cohesive energies of 22 transition metals missed by 0.4 eV per atom on average, and a compound carries its elements' errors in proportion.", "The formation energy leaves out zero-point energy, which matters with so much hydrogen.", "A label such as H1 counts that element's sites, in the structure's order.", "The formation energy is relative to fcc Sr (ferromagnetic in r²SCAN, unlike the real metal; the moments lower that metal by about 8 meV per Sr atom), fcc Cu and H₂ molecules.", "Our list of phases has no other structure of this formula, so none was compared.", "The gap in r²SCAN is typically 20 to 30% too narrow, by our tests."], "values": {"formation_energy_eV_per_atom": -0.418, "energy_above_hull_meV_per_atom": 10, "cohesive_energy_eV_per_atom": 2.96, "band_gap_eV": 1.41, "gap_is_direct": true, "least_direct_gap_eV": 1.41, "density_g_per_cm3": 4.15, "volume_Å3_per_atom": 12.34, "magnetic_order": "none", "dimensions_of_bonding": 3, "is_polar": true, "nearest_neighbours_Å": {"Cu–H": 1.61, "Sr–H": 2.52}, "neighbours": {"Sr": "8 H at 2.52 to 2.64 Å", "Cu": "4 H (2 at 1.61, 1 at 1.62 and 1 at 1.66 Å) and 2 Cu at 2.72 Å (Cu–Cu–Cu 113°) [CuH₄ tetrahedron, angles 99 to 120°]", "H1": "2 Cu at 1.62 and 1.66 Å (112° apart) and 2 Sr at 2.64 Å", "H2": "1 Cu at 1.61 Å and 3 Sr (1 at 2.52, 1 at 2.55 and 1 at 2.61 Å)"}, "shortest_distances_of_other_pairs_Å": {"Sr–Cu": 3.17, "Sr–Sr": 3.91}, "lowest_mixture_of_other_formulas": [{"formula": "Sr2CuH5", "space_group": "Cmcm", "share_of_atoms": 0.533, "formation_energy_eV_per_atom": -0.523, "structure_is_from": "our own calculations"}, {"formula": "SrCu2H4", "space_group": "P6_322", "share_of_atoms": 0.467, "formation_energy_eV_per_atom": -0.319, "structure_is_from": "our own calculations"}], "energy_above_that_mixture_meV_per_atom": 10}, "structure": {"cell": {"a": 4.941, "b": 11.01, "c": 4.537}, "sites": [["Sr", "4a", 0, 0.1446, 0], ["Cu", "4a", 0, 0.4318, 0.0426], ["H", "4a", 0, 0.4315, 0.4093], ["H", "8b", 0.2415, 0.1548, 0.4892]], "relaxed_in": "r²SCAN", "before_relaxation": {"source": "a calculated one from the Alexandria database", "space_group": "Cmc2_1", "cell": {"a": 4.958, "b": 11.097, "c": 4.549}, "sites": [["Sr", "4a", 0, 0.1455, 0], ["Cu", "4a", 0, 0.4316, 0.0421], ["H", "4a", 0, 0.4303, 0.4125], ["H", "8b", 0.24, 0.156, 0.4892]]}}, "notes_on_the_results": {"notes": ["Through its 8 H, Sr shares edges with 6 Sr and 3 Cu, and corners with 2 Sr and 4 Cu. Through its 4 H, Cu shares edges with 3 Sr, and corners with 4 Sr and 2 Cu (Cu–H–Cu 112°).", "The relaxed crystal is itself among the listed phases, one from Alexandria.", "No moments survive from a start with parallel spins.", "The band gap is direct, at the zone-boundary point k = (0, 1, 0). Here k is in the reciprocal axes of the conventional cell."]}, "run_times": {"relaxation_and_ground_state": ["The learned potential PET-MAD, first guess at the structure, which DFT may not use (10 atoms): 16 s on 4 vCPUs (AMD EPYC).", "r²SCAN single point, 2 runs (10 atoms): 17 s (80 k-points, spin-polarised) and 22 s (336 k-points) on 4 vCPUs (Intel Xeon).", "r²SCAN relaxation (10 atoms, 80 k-points, 6 steps): 16 s on 4 vCPUs (Intel Xeon).", "r²SCAN single point with band energies, 2 runs (10 atoms, 80 k-points): 13 s (bands at 14 k-points) and 18 s (bands at 96 k-points) on 4 vCPUs (Intel Xeon).", "Together these used 6.8 vCPU-minutes."]}}